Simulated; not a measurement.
{"formula": "YVCo2Sb2", "space_group": "Pmn2_1", "property": "magnetic ground state among collinear orders", "method": {"name": "r²SCAN", "program": "dft", "known_error": "On insulators without a U in our tests, it told rightly whether a magnet has a net moment or is an antiferromagnet in 124 of 135, missed measured ordered moments by 0.4 μB on average, and gave an order to 9 of 22 that really have none. Its competing phases and elements may have used any of our builds. Put on one zero, their energies agreed within 0.13 meV per atom in nine of ten, but about one magnetic run in fifty ended in another state."}, "notes": ["The values leave out spin–orbit coupling.", "r²SCAN puts the magnetic metals Cr, Fe and Co too low in energy beside many of their compounds, so one that has been made can seem unstable, most of all where that element is among its competing phases."], "caution": "Some of these results are doubtful; see the notes after them.", "structure": {"cell": {"a": 4.255, "b": 8.574, "c": 6.067}, "sites": [["Y", "2a", 0, 0.1205, 0], ["V", "2a", 0, 0.6178, 0.0255], ["Co", "2a", 0, 0.3943, 0.275], ["Co", "2a", 0, 0.8294, 0.2239], ["Sb", "2a", 0, 0.1454, 0.4991], ["Sb", "2a", 0, 0.6165, 0.5311]], "relaxed_in": "r²SCAN", "starting_structure": "a calculated one from the Open Quantum Materials Database"}, "values": {"magnetic_order": "none", "kind_of_order_is_decided_in_this_method": true, "net_moment_μB_per_formula_unit": 0.0}, "ground_state": {"method": "r²SCAN", "program": "dft", "energy_above_hull_meV_per_atom": 118}, "notes_on_the_results": {"notes": ["No moments survive from a start with parallel spins. The first, coarse run had moments, which died in the relaxation.", "Without spin–orbit coupling, a narrow gap in r²SCAN of a compound of Sb, Te, Hg or Tl can be too wide as well as too narrow."]}}